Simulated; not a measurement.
{"film": "amorphous In–Ga–Zn oxide (In:Ga:Zn = 2:1:3)", "defect": "one added H", "method": "Plane-wave PAW DFT in VASP 6.6.1, with the potentials In_d, Ga_d_GW, Zn, O and H, at 450 eV, in a periodic amorphous cell of about 72 metal atoms, made self-consistent at the one k-point (¼, ¼, ¼). Each run begins with a rough one in PBEsol, which in a charged cell gives a BRMIX warning, as it starts from neutral atoms. Every run is a single point at a structure that r²SCAN relaxed in our DFT code, in a cell that a learned potential had quenched. A defect's structure is a minimum from a search about one site. It needn't be the lowest there, nor its charge the stable one. The cell has one defect for about 100 O, and a uniform background cancels any charge. Its O are matched to the perfect film's by the least movement, which also names any vacant site, and a distance from the defect is from the nearest of that site and its H. r²SCAN and LAK are meta-GGAs, and HSE06 is a screened hybrid. A quadrupole coupling, as NMR sees it, is C_Q = eQV_zz/h, where V_zz is the largest principal value in size of the electric field gradient at the nucleus, with the atoms at rest and no spin. η is that tensor's asymmetry, from 0 to 1, and near 1 the sign of C_Q means little. Q is 2.85783 for ²H, −25.58 for ¹⁷O, 772 for ¹¹⁵In, 107 for ⁷¹Ga and 122 for ⁶⁷Zn, in mb (Pyykkö, Mol. Phys. 116, 1328, 2018), the last good to 8%. The cores are frozen, so their polarisation is left out. The atoms described are any H, any hydroxyl's O, the nearest metal to any H on metal and, where electrons are trapped, the nearby metal or pair of metals whose spheres gain most s electrons in r²SCAN. Beside an H, those must also match the metals that hold the electrons in our DFT code. If that leaves no O or no metal, the most changed one is added, which is that within 4 Å whose 1s level the defect moves most, up or down. In, Ga and Zn count as bonded to O within 2.65, 2.35 and 2.5 Å, and to H within 2.45, 2.2 and 2.25, and H to O within 1.3.", "film's_making": "The film is modelled by 7 cubic, periodic and stoichiometric cells of 162 atoms, with no surface and no hydrogen of their own. A learned potential cooled each from a melt, at 10 K/ps from 1,900 to 700 K, at no pressure. 3 more of this film's cells were dropped for beginning to crystallise. r²SCAN relaxed the cells to zero pressure, though a cube keeps a shear stress of about 1 GPa, and aged them: it put a vacancy (neutral, and +2) or a proton at each O, or a hydride beside each metal atom, relaxed, undid that and relaxed again, and kept any form that was over 0.04 eV lower with no O–O or metal–metal bond. A wider search can still find lower ones. A sputtered or ALD film isn't made so, and its structure may differ.", "known_errors": "Against PySCF's r²SCAN with all electrons in 11 small molecules, the gradients at In, Ga and Zn were on average 10 to 12% too small with the usual potentials, and 2 to 4% with semicore ones, which free the next s and p shells. With either they were about 4% too small at O, and 3% too large at H. In four cells of amorphous InGaZnO₄, semicore potentials raised In's by 10%, Ga's by 9% and Zn's by 4%. No value here is corrected for that. In five defects' cells with the usual potentials, a cutoff of 600 eV or four k-points moved an element's in r²SCAN by under 1% on average. No larger cell was tried, and no second code has repeated a film.", "lab_check": "Against seven measured couplings of Zn, Ga and O in crystalline oxides and hydroxides, r²SCAN's median miss was 20%, which misses our bar of 15%, LAK's 20% and HSE06's 18%. r²SCAN's were 20 to 26% too small at three Ga, 43% at the one Zn, and up to 17% too large at three O. With semicore potentials, which we tried afterwards, its median miss was 18%. We found none at In or H, or in a film.", "series": "Quadrupole couplings: added H atoms in amorphous In–Ga–Zn oxide (In:Ga:Zn = 2:1:3)", "cell": {"name": "cell 1, site 152", "atoms_with_no_defect": "In24 Ga12 Zn36 O90", "side_Å": 12.56, "film's_density_g/cm³": 6.06}, "charge": "−1", "hydrogen_is": "H on metal", "atoms_within_4_Å_of_the_defect_or_described_below,_by_their_numbers_in_this_cell,_xyz_in_Å": "H 162: 0.00 0.00 0.00; In 23: 0.81 1.54 -0.27; O 102: 1.29 -1.98 -0.61; In 8: -0.54 -1.98 -1.46; O 116: -1.33 2.11 -0.85; O 161: -2.31 -1.31 -0.09; In 13: -2.76 0.94 0.32; O 136: 1.04 -0.71 2.75; O 152: 2.72 0.80 -1.08; O 129: 1.44 2.21 1.68; O 144: -1.83 1.18 2.26; In 15: 1.89 -2.20 1.44; O 109: -1.49 -0.61 -2.81; Zn 37: -1.56 -2.54 1.39; Zn 62: -1.23 1.39 -2.72; Zn 64: -0.78 -0.07 3.41; Zn 56: -0.38 2.60 2.31; In 5: 2.96 -1.30 -1.62; O 141: 0.68 1.67 -3.14; O 83: 0.04 -3.45 1.25; Ga 25: 1.90 1.02 3.15; O 111: 1.73 3.42 -0.71; Zn 41: -3.20 -1.26 -2.02", "about_this_form": ["This form came from a search for H on metal, which usually isn't the lowest at this charge: in r²SCAN a hydroxyl beside a metal–metal bond is often lower."], "nuclei": [{"nucleus": "²H of atom 162", "is": "an H on metal", "neighbours_(and_how_many_O_each_metal_has)": "In at 1.75 Å (4 O); nearest O at 2.44 and 2.63 Å", "C_Q_MHz": {"r²SCAN": 0.057, "LAK": 0.059, "HSE06": 0.057}, "η": {"r²SCAN": 0.05, "LAK": 0.04, "HSE06": 0.06}}, {"nucleus": "¹⁷O of atom 83", "is": "the most changed O within 4 Å", "neighbours_(and_how_many_O_each_metal_has)": "Zn at 1.85 Å (3 O), Zn at 1.99 Å (4 O), In at 2.25 Å (6 O)", "from_the_defect_Å": 3.67, "in_the_perfect_film": "Zn at 1.88 Å (3 O), Zn at 2.07 Å (4 O), In at 2.24 Å (6 O), In at 2.39 Å (6 O)", "moved_from_there_Å": 0.69, "in_the_perfect_film_in_r²SCAN": {"C_Q_MHz": 3.44, "η": 0.28}, "C_Q_MHz": {"r²SCAN": 5.33, "LAK": 5.12, "HSE06": 5.44}, "η": {"r²SCAN": 0.27, "LAK": 0.29, "HSE06": 0.24}}, {"nucleus": "¹¹⁵In of atom 23", "is": "the nearest metal to an H on metal", "neighbours": "O at 2.15, 2.15, 2.21 and 2.28 Å; H at 1.75 Å; nearest metal Zn at 2.87 Å", "from_the_defect_Å": 1.75, "in_the_perfect_film": "O at 2.10, 2.13, 2.16, 2.23, 2.25 and 2.61 Å; nearest metal Zn at 2.86 Å", "moved_from_there_Å": 0.31, "in_the_perfect_film_in_r²SCAN": {"C_Q_MHz": -147, "η": 0.9}, "C_Q_MHz": {"r²SCAN": -384, "LAK": -383, "HSE06": -404}, "η": {"r²SCAN": 0.24, "LAK": 0.23, "HSE06": 0.23}}], "other_atoms_within_4_Å": {"columns": "the atom (and its neighbours), its distance from the defect in Å, C_Q in MHz in the perfect film in r²SCAN, the same here in r²SCAN, LAK and HSE06, and η here in r²SCAN", "rows": ["O 102 (In3, was In4) 2.44 1.69 5.24 4.89 5.54 0.52", "In 8 (5 O, was 6 O) 2.52 111 -247 -245 -259 0.36", "O 116 (In2Zn2) 2.63 -2.81 2.38 2.21 2.52 0.91", "O 161 (In3Zn2) 2.66 0.80 1.41 1.34 1.42 0.76", "In 13 (6 O) 2.93 -134 -99 -98 -105 0.54", "O 136 (In2GaZn) 3.03 -2.70 2.51 2.41 2.55 0.85", "O 152 (In2Zn2) 3.03 1.78 2.00 1.92 2.09 0.39", "O 129 (InGaZn2, was InGaZn) 3.13 -3.40 -2.09 -1.99 -2.25 0.32", "O 144 (InZn3) 3.14 -2.61 -2.61 -2.56 -2.70 0.53", "In 15 (6 O) 3.24 -184 135 133 142 0.55", "O 109 (InZn3) 3.24 -2.18 -2.15 -2.06 -2.31 0.41", "Zn 37 (3 O) 3.29 45.3 48.8 49.7 49.7 0.71", "Zn 62 (4 O) 3.29 -10.5 -8.9 -9.1 -9.3 0.56", "Zn 64 (4 O) 3.50 21.4 19.1 19.5 19.4 0.96", "Zn 56 (4 O) 3.50 32.3 33.9 34.6 34.4 0.50", "In 5 (5 O) 3.62 278 -227 -224 -240 0.75", "O 141 (GaZn3, was InGaZn2) 3.63 -1.76 1.72 -1.71 1.82 0.97", "Ga 25 (5 O) 3.82 22.0 20.4 20.7 21.0 0.43", "O 111 (In2Zn2) 3.90 2.66 2.63 2.43 2.79 0.95", "Zn 41 (4 O) 3.99 24.9 24.8 25.1 25.2 0.73"]}, "run_times": ["r²SCAN ground state, with core levels and field gradients, in VASP, 2 runs (162 to 163 atoms): 490 to 709 s each on 16 vCPUs (AMD EPYC, Intel Xeon).", "LAK ground state, with core levels and field gradients, in VASP (163 atoms): 1,324 s on 16 vCPUs (AMD EPYC).", "HSE06 ground state, with core levels and field gradients, in VASP (163 atoms): 3,285 s on 16 vCPUs (AMD EPYC)."]}